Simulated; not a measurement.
{"fragment": "CH3C(N)N", "formula": "C2H3N2", "face": "Co(0001)", "about": "Part of a network of reactions for the thermal atomic layer deposition of Co on itself. The slab was cut from the crystal at rev-vdW-DF2's lattice (a = 2.478, c = 4.003 Å), and is 6.0 Å thick, with its lowest 50% of atoms held. It's a magnet in rev-vdW-DF2, with up to 1.7 μB on an atom, and the learned potentials that proposed its structures take no spin. In rev-vdW-DF2's tests of this slab with Cl, CO and an adatom, a finer k-mesh than the energies' moved an energy of adsorption by up to 0.02 eV (1.2%), a wider cell (where the site was the same) by 0.01 eV (0.7%), and more held layers by 0.02 eV (0.9%), where the percentages are of those energies' mean size. r²SCAN+rVV10 makes the clean slab a stronger magnet than rev-vdW-DF2 does (1.80 μB an atom against 1.67), and can stand apart on it: counted from CH₄ and H₂, it puts a C atom 0.67 eV higher, against at most 0.13 on the pure metals without spin.", "method": "Plane-wave PAW DFT. rev-vdW-DF2 made the structures and vibrations, from starts that learned potentials proposed, and r²SCAN+rVV10, optB88-vdW and RPBE are single points on those structures. optB88-vdW is close kin to rev-vdW-DF2, so their agreement shows little, and RPBE has no dispersion, so it binds large fragments too weakly. A star marks what is adsorbed. Each fragment is alone in its cell on a clean face, where a film that grows is crowded and rough. Energies are electronic, with no zero-point energy unless they say so. The slab is Co64, with its lowest 32 atoms held, in a cell of 0.85 nm² by 22.5 Å, with a dipole correction. Its k-mesh is 2×2 shifted for structures and 3×3 shifted for energies, which are extrapolated from a Gaussian smearing of 0.2 eV. Each energy had a search for lower electronic states. rev-vdW-DF2's also tested for a magnet, and the other methods have spin only where it found one. Free molecules and solids were relaxed in rev-vdW-DF2 too, in cells and meshes of their own, and each method has one cutoff for them and the slab. Atoms count as bonded within 1.22 times the sum of their covalent radii plus 0.1 Å, and hollows of different stacking aren't told apart. Wavenumbers are with the slab held still, so by the reduced mass the stretch of a bond to one of its atoms is too low, by up to about half where that atom is much the lighter.", "search": "The learned potential PET-MAD relaxed 112 starts, which were made by docking it at random sites. It then tried 64 changes to the lowest. Another learned potential relaxed 144 more starts. DFT relaxed 3 of the proposed structures.", "known_errors": ["Against 9 binding energies of H, O and small molecules on Ru, Rh and Ir, derived from measurements, the mean absolute error was 0.33 eV (29% of the mean size) in rev-vdW-DF2, 0.49 (43%) in r²SCAN+rVV10, 0.33 (29%) in optB88-vdW and 0.29 (25%) in RPBE. In rev-vdW-DF2, all of them were too strong. RPBE's error is mostly that of NH₃ and two alkanes, which it binds too weakly or not at all. In rev-vdW-DF2, 7 differences between them of over 0.2 eV (0.61 on average) were 25% off, and 100% had the right sign. So rev-vdW-DF2 missed our pass mark (0.2 eV and 25%, with differences under 50% off and 85% right in sign). Trends between faces are barely tested. No measured case had a halogen, a precursor or a large ligand, or was on Mo or a compound.", "A random 75 early fragments were searched again, about three times as hard and from another seed. In rev-vdW-DF2 that found a state over 0.1 eV lower (3% of a mean formation energy) in 6 of them, by at most 0.8 eV. The larger ones among them had had about 50 to 65 starts on PET-MAD, where later ones have 112."], "first_starts_that_became_something_else_on_PET-MAD": {"cyclo[C(CH3)NN]*": 1}, "formation_energy_eV": {"reaction": "2 CH4(g) + 2 NH3(g) → CH3C(N)N* + 5.5 H2(g)", "rev-vdW-DF2": 2.22, "r²SCAN+rVV10": 2.71, "optB88-vdW": 2.22, "RPBE": 3.84, "range": "1.62 eV, 59% of their mean size (0.49 eV without RPBE)", "signs": "agree"}, "in_rev-vdW-DF2": {"bonded": "C to 1 Co; N to 3 Co (×2)", "bonds_to_the_slab_Å": {"C5–Co(s)": [2.0], "N6–Co(s)": [1.88, 1.93, 1.96], "N7–Co(s)": [1.87, 1.93, 1.96]}, "own_bonds_Å": {"C1–H2": 1.1, "C1–H3": 1.1, "C1–H4": 1.1, "C1–C5": 1.49, "C5–N6": 1.38, "C5–N7": 1.38}, "bader_charge_e": -1.2, "bader_charges_e": {"C1": 0.04, "H2": 0.04, "H3": 0.04, "H4": 0.04, "C5": 0.73, "N6": -1.04, "N7": -1.04}, "work_function_eV": {"clean": 5.21, "with_it": 4.58}, "d_band_centre_of_the_bonded_atoms_when_clean_eV": -1.39, "moment_of_the_cell_μB": {"clean": 106.89, "with_it": 104.9}, "largest_move_of_a_slab_atom_Å": 0.14, "wavenumbers_cm-1": "115 136 168 287 306 363 370 501 537 602 852 918 1000 1127 1293 1351 1415 1419 2942 3008 3044", "poses_and_their_eV_above_it_on_the_structures_mesh": [["C to 1 Co; N to 3 Co (×2)", 0.0], ["C to 1 Co; N to 3 Co (×2)", 0.1], ["C to 1 Co; N to 3 Co (×2)", 0.28]], "structure_Å": "C1 0.00 0.00 3.14; H2 -0.58 -0.33 4.02; H3 0.99 -0.47 3.19; H4 0.10 1.09 3.19; C5 -0.72 -0.41 1.90; N6 -1.66 0.39 1.28; N7 -0.50 -1.62 1.27; Co(s) -0.33 -0.19 -0.04; Co(s) -2.93 -0.25 0.05; Co(s) -1.64 1.94 0.13; Co(s) -1.68 -2.41 0.05; Co(s) 0.86 -2.38 0.13"}, "run_times": ["a search for a fragment's poses with the learned potential PET-MAD (71 atoms): 348 s on 16 vCPUs (AMD EPYC).", "relaxations with a learned potential, and not DFT (71 atoms): 9 s on one shared H100.", "rev-vdW-DF2 relaxation of a slab, 4 runs (64 to 71 atoms): 82 to 256 s each on 16 vCPUs (AMD EPYC, Intel Xeon).", "rev-vdW-DF2 single point on a slab, with a search for lower electronic states, 3 runs (64 to 71 atoms): 138 to 294 s each on 16 vCPUs (Intel Xeon).", "r²SCAN+rVV10 single point on a slab, with a search for lower electronic states, 2 runs (64 to 71 atoms): 241 to 1,076 s each on 16 vCPUs (AMD EPYC, Intel Xeon).", "optB88-vdW single point on a slab, with a search for lower electronic states, 2 runs (64 to 71 atoms): 223 to 277 s each on 16 vCPUs (AMD EPYC, Intel Xeon).", "RPBE single point on a slab, with a search for lower electronic states, 2 runs (64 to 71 atoms): 123 to 124 s each on 16 vCPUs (AMD EPYC).", "rev-vdW-DF2 force constants of an adsorbate by finite differences in the DFT code, 2 runs (71 atoms): 338 to 501 s each on 16 vCPUs (AMD EPYC)."]}